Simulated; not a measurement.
{"formula": "Ca2ZrPt3Si4", "space_group": "P-4m2", "property": "plasma frequency and Fermi velocity", "method": {"name": "r²SCAN", "program": "The DFT code and BoltzTraP2 26.3.1", "known_error": "In our tests on 28 metals, its plasma frequencies missed the measured ones by 13% in the median and were mostly too high, most of all in the magnets Fe and FeSn, at 1.7 and 2.6 times the measured."}, "notes": ["BoltzTraP2 interpolated the bands from 276 irreducible k-points. The sums over the Fermi surface are at 300 K, without spin–orbit coupling. The plasma frequency is Drude's, unscreened. All electrons are taken to have one mean free path λ, which isn't calculated. Correlations that make electrons heavier are left out."], "structure": {"cell": {"a": 4.153, "c": 10.721}, "sites": [["Ca", "2g", 0, 0.5, 0.2605], ["Zr", "1a", 0, 0, 0], ["Pt", "1b", 0.5, 0.5, 0], ["Pt", "2g", 0, 0.5, 0.6173], ["Si", "1c", 0.5, 0.5, 0.5], ["Si", "1d", 0, 0, 0.5], ["Si", "2g", 0, 0.5, 0.8454]], "relaxed_in": "r²SCAN", "starting_structure": "a calculated one from the Alexandria database"}, "values": {"plasma_frequency_eV": 3.7, "rms_fermi_velocity_1e5_m_per_s": 5.37, "resistivity_times_mean_free_path_1e-16_ohm_m2": 19.8, "lowest_plasma_frequency_eV": 1.85, "highest_plasma_frequency_eV": 4.33, "resistivity_times_mean_free_path_along_best_axis_1e-16_ohm_m2": 14.7, "resistivity_times_mean_free_path_along_worst_axis_1e-16_ohm_m2": 66.3}, "ground_state": {"method": "r²SCAN", "program": "dft", "energy_above_hull_meV_per_atom": 108, "magnetic_order": "none"}, "notes_on_the_results": {"notes": ["The plasma frequency is 4.33 eV in the ab plane and 1.85 along c, with a root mean square of 3.70. On their own k-mesh, these sums have 0.34 states per eV and atom at the Fermi level.", "The resistivity times λ is 14.7 × 10⁻¹⁶ Ω m² in the ab plane and 66.3 along c, with a harmonic mean of 19.8."]}, "run_times": {"this_property": ["r²SCAN single point with band energies (10 atoms, 256 k-points, bands at 50 k-points): 33 s on 4 vCPUs (Intel Xeon).", "r²SCAN single point with band energies, 4 runs (10 atoms, 256 k-points): from 17 s (bands at 276 k-points) to 34 s (bands at 320 k-points) on 16 vCPUs (Intel Xeon), summing to 1.7 min.", "BoltzTraP2, band interpolation and Boltzmann transport, 3 runs (10 atoms, 7 bands): from 4 s (126 irreducible k-points) to 5 s (276 irreducible k-points) on 4 vCPUs (AMD EPYC), summing to 14 s.", "Together these used 30 vCPU-minutes."]}}